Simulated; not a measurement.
{"formula": "Ni13As2", "space_group": "P-1", "property": "Bader charges", "method": {"name": "r²SCAN, with Bader's analysis of the density", "program": "our DFT code", "known_error": "In our tests on over 100 crystals, our DFT code's and VASP's mean charges of an element differed by 0.01 e in the median, and by about 0.3 e at most, in perchlorates, where our DFT code's match a calculation with all the electrons."}, "notes": ["A Bader charge is not an oxidation state: in a salt it's usually smaller, and in an alloy it also counts how the atoms share the space.", "Our own script averages the atoms' charges, and gives any maximum of the density on a bond between two like atoms of a non-metal or metalloid to those atoms.", "Electrons between the atoms, as in an electride, count as an atom's unless the density has a maximum there.", "The remaining notes are on the crystal's structure and ground state.", "r²SCAN can give a metal moments that are too large, or that the real one lacks, and can choose the wrong order."], "structure": {"cell": {"a": 4.291, "b": 6.146, "c": 6.66, "alpha": 70.57, "beta": 83.71, "gamma": 88.85}, "sites": [["Ni", "1a", 0, 0, 0], ["Ni", "2i", 0.142, 0.2666, 0.1995], ["Ni", "2i", 0.2027, 0.4081, 0.8079], ["Ni", "2i", 0.2719, 0.5302, 0.3952], ["Ni", "2i", 0.3353, 0.667, 0.998], ["Ni", "2i", 0.376, 0.8053, 0.6007], ["Ni", "2i", 0.4652, 0.9342, 0.196], ["As", "2i", 0.0814, 0.1571, 0.6156]], "relaxed_in": "r²SCAN", "starting_structure": "a calculated one from the Alexandria database"}, "values": {"mean_charges_e": {"Ni": 0.03, "As": -0.18}, "mean_basin_volumes_Å3": {"Ni": 10.5, "As": 13.9}}, "ground_state": {"method": "r²SCAN", "program": "our DFT code", "energy_above_hull_meV_per_atom": 73, "magnetic_order": "ferromagnetic"}, "run_times": {"this_property": ["Our DFT code, r²SCAN single point with Bader charges (15 atoms, 560 k-points, spin-polarised): 4.1 min on 16 vCPUs (Intel Xeon)."]}}